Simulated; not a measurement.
{"formula": "Cu3AsS4", "space_group": "Pmn2_1", "property": "self-trapping of a carrier as a small polaron", "of": {"carrier": "electron"}, "method": {"name": "r²SCAN supercell at one k-point, searched from several distortions in PBEsol, with the carrier's self-interaction avoided by taking its energy from an orbital of the distorted, neutral cell and its forces from a run with a twentieth of it, and corrected for the cell's size", "program": "VASP 6.6.1, with our DFT code for the permittivities, and pydefect 0.10.1 for the correction", "known_error": "In 34 cases in oxides and halides, of which only three were free holes, it agreed with measurement on whether a carrier traps itself."}, "notes": ["The remaining notes are on the crystal's structure and ground state.", "r²SCAN puts Cu's and Ag's filled d levels too high, so such a compound's gap is typically 0.6 to 1.1 eV too narrow, and can close."], "caution": "Some of these results are doubtful; see the notes after them.", "structure": {"cell": {"a": 7.373, "b": 6.407, "c": 6.127}, "sites": [["Cu", "2a", 0, 0.1595, 0], ["Cu", "4b", 0.2494, 0.3285, 0.5047], ["As", "2a", 0, 0.83, 0.498], ["S", "2a", 0, 0.1575, 0.3719], ["S", "2a", 0, 0.8268, 0.8646], ["S", "4b", 0.2489, 0.6626, 0.3747]], "relaxed_in": "r²SCAN", "starting_structure": "a measured one from the Crystallography Open Database"}, "values": {"trapping_energy_eV": null}, "ground_state": {"method": "r²SCAN", "program": "our DFT code", "energy_above_hull_meV_per_atom": 24, "magnetic_order": "none"}, "notes_on_the_results": {"notes": ["The supercell has 64 atoms, and its images lie 11.5 Å apart. In that cell, at one mean-value k-point, away from Γ, VASP relaxed four starting distortions with PBEsol. In r²SCAN, at that k-point, the undistorted cell's lowest empty orbital is 49% on S, 32% on Cu and 19% on As, counting only what lies within spheres about the atoms, which would miss much of it if it is s-like. The electron's level is the energy of the lowest empty orbital of the distorted, neutral cell.", "Self-trapping energy: not settled, since from one starting structure its level reached the other band edge, which a semilocal gap puts too near, and the method can't follow it there.", "Another form of this crystal is 2 meV per atom lower, so this one may be unstable to a distortion that this supercell can't hold."]}, "run_times": {"this_property": ["Our DFT code, r²SCAN single point (16 atoms, 36 k-points): 14 s on 4 vCPUs (AMD EPYC).", "Our DFT code, r²SCAN DFPT permittivity and Born charges with their ground state (16 atoms, 36 k-points): 4.2 min on 16 vCPUs (AMD EPYC).", "Our DFT code, r²SCAN DFPT Γ-point phonons with their ground state (16 atoms, 36 k-points): 45 min on 16 vCPUs (AMD EPYC)."]}}